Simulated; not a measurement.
{"material": "amorphous B₀.₉Hf₀.₁O₁.₅₅ on Si", "family": "amorphous insulators on silicon, germanium and other cubic channels", "design": {"channel": "Si", "host": "B", "guest": "Hf", "share": 0.1, "nitrogen": 0}, "what": "one periodic stack of amorphous B₀.₉Hf₀.₁O₁.₅₅ and Si(001), with two interfaces", "formula": "Hf5B50O101Si88", "method": "A stack is periodic, with two abrupt interfaces on Si(001), and has no native oxide, interlayer, hydrogen or fixed charge. The insulator has just enough extra anions to take the electrons of the faces' cut bonds. The insulator was melted and quenched between the faces by the learned potential PET-MAD, with every mass set to 25 u, under restraints that keep the channel whole, its back bonds free of anions, the anions apart and the film unpolarised. Then r²SCAN relaxed it for up to about eight steps at one k-point, with the channel's inner planes held, and lined up the two sides by the potentials at their atoms. The insulator's edges are medians over 6 cells of the glass alone, which PET-MAD quenched and r²SCAN relaxed. They are from PBE0 with 1/ε∞ of exact exchange, in one snapshot of PET-MAD's zero-point and 300 K vibrations. The channel's edges are HSE06's at r²SCAN's lattice, with the valence edge raised as spin–orbit coupling raises r²SCAN's. The code is our DFT code, but for the channel's lattice and spin–orbit shift and the glass's ε∞, which are VASP's.", "check_against_measurements": {"summary": "This method failed its check, against internal photoemission from one group on 12 channels and photoemission from seven groups on silicon. Between channels, a change in the insulator's conduction edge over the channel's valence edge was 0.68 eV off (root mean square), where 0.5 was allowed and predicting no change gives 0.70. A change of insulator was 0.69 eV off for electrons, against 0.64, and 0.87 for holes, against 0.92. Without silica, both were about twice as far off as predicting no change. Against internal photoemission, the conduction edges of insulators other than silica lay 0.5 eV too low on silicon, on average, and 0.5 eV too high on germanium. Barriers for holes were 0.7 eV too high on average, and Al₂O₃'s and HfO₂'s on silicon 0.9 to 2.3 eV too high. Nine of the alloy channels weren't compared, SiGe among them. The channel's gap, which the barrier for electrons subtracts, is unchecked, as are the density, the permittivity and the bonds.", "properties": {}}, "caveats": ["The potential feels no long-range field, and it sets where the ions near the interface end up, and so the interface's dipole. Melting eight pairs again in r²SCAN moved their mean barriers by up to 0.7 eV, and the standard errors leave that out.", "A stack has a gap if r²SCAN gives it over 0.3 eV at its one k-point. The others are averaged in, and the mean is unsound if they are the majority.", "By our own rule, a cell is partly crystallised if its cations' strongest Bragg peak is over half a perfect crystal's. Glassy ones have 0.15 to 0.4 of it, and some lie between.", "The hybrid's gaps of these glasses can miss those of real films by about 2 eV either way. Silica's is 9.9 eV against a measured 8.9 (Afanas'ev and Stesmans, 2000)."], "this_stack": {"electron_barrier_ev": 3.395, "hole_barrier_ev": 4.957, "r2scan_gap_at_one_k_point_ev": 1.255}, "mean_of_all_stacks": {"electron_barrier_ev": 2.828, "hole_barrier_ev": 5.524, "percent_with_a_gap": 100.0}, "partly_crystallised": false, "strongest_bragg_peak_of_the_cations": 0.134, "mean_atom_of_the_channel_faces": {"bonds_to_insulator_anions": 2.0, "bonds_to_insulator_cations": 0.0, "bonds_along_the_face": 0.0, "share_with_under_four_bonds": 0.0}, "largest_force_left_ev_angstrom": 0.653, "quench_ps": 13.8, "structure_from_learned_potential": {"lattice_angstrom": [[10.88, 0.0, 0.0], [0.0, 10.88, 0.0], [0.0, 0.0, 33.474]], "sites_fractional": [["Si", 0.9779, 0.977, 0.4046], ["Si", 0.2702, 0.2724, 0.406], ["Si", 0.9655, 0.4818, 0.4099], ["Si", 0.2723, 0.7806, 0.4109], ["Si", 0.4857, 0.9749, 0.4006], ["Si", 0.7612, 0.2738, 0.4078], ["Si", 0.48, 0.4764, 0.4086], ["Si", 0.7653, 0.7767, 0.4013], ["Si", 0.1184, 0.379, 0.3693], ["Si", 0.3729, 0.1256, 0.3656], ["Si", 0.1279, 0.8745, 0.3664], ["Si", 0.3726, 0.6276, 0.3705], ["Si", 0.6226, 0.3775, 0.3658], ["Si", 0.8714, 0.1282, 0.3681], ["Si", 0.6217, 0.8708, 0.3599], ["Si", 0.8707, 0.6224, 0.3657], ["Si", 0.0004, 0.2501, 0.3268], ["Si", 0.2479, 0.0013, 0.325], ["Si", 0.0017, 0.7471, 0.3259], ["Si", 0.2471, 0.5026, 0.3277], ["Si", 0.5005, 0.2488, 0.3252], ["Si", 0.7502, 0.0043, 0.3247], ["Si", 0.4949, 0.7412, 0.3245], ["Si", 0.747, 0.5007, 0.3247], ["Si", 0.125, 0.125, 0.2844], ["Si", 0.375, 0.375, 0.2844], ["Si", 0.125, 0.625, 0.2844], ["Si", 0.375, 0.875, 0.2844], ["Si", 0.625, 0.125, 0.2844], ["Si", 0.875, 0.375, 0.2844], ["Si", 0.625, 0.625, 0.2844], ["Si", 0.875, 0.875, 0.2844], ["Si", 0.0, 0.0, 0.2438], ["Si", 0.25, 0.25, 0.2438], ["Si", 0.0, 0.5, 0.2438], ["Si", 0.25, 0.75, 0.2438], ["Si", 0.5, 0.0, 0.2438], ["Si", 0.75, 0.25, 0.2438], ["Si", 0.5, 0.5, 0.2438], ["Si", 0.75, 0.75, 0.2438], ["Si", 0.125, 0.375, 0.2031], ["Si", 0.375, 0.125, 0.2031], ["Si", 0.125, 0.875, 0.2031], ["Si", 0.375, 0.625, 0.2031], ["Si", 0.625, 0.375, 0.2031], ["Si", 0.875, 0.125, 0.2031], ["Si", 0.625, 0.875, 0.2031], ["Si", 0.875, 0.625, 0.2031], ["Si", 0.0, 0.25, 0.1625], ["Si", 0.25, 0.0, 0.1625], ["Si", 0.0, 0.75, 0.1625], ["Si", 0.25, 0.5, 0.1625], ["Si", 0.5, 0.25, 0.1625], ["Si", 0.75, 0.0, 0.1625], ["Si", 0.5, 0.75, 0.1625], ["Si", 0.75, 0.5, 0.1625], ["Si", 0.125, 0.125, 0.1219], ["Si", 0.375, 0.375, 0.1219], ["Si", 0.125, 0.625, 0.1219], ["Si", 0.375, 0.875, 0.1219], ["Si", 0.625, 0.125, 0.1219], ["Si", 0.875, 0.375, 0.1219], ["Si", 0.625, 0.625, 0.1219], ["Si", 0.875, 0.875, 0.1219], ["Si", 0.0059, 0.9954, 0.0789], ["Si", 0.2541, 0.2424, 0.0821], ["Si", 0.0029, 0.4958, 0.0836], ["Si", 0.2534, 0.7501, 0.0821], ["Si", 0.5032, 0.0017, 0.0789], ["Si", 0.7504, 0.2457, 0.0797], ["Si", 0.5051, 0.4958, 0.0821], ["Si", 0.7591, 0.7468, 0.0802], ["Si", 0.1302, 0.3731, 0.0454], ["Si", 0.3727, 0.1253, 0.0371], ["Si", 0.1363, 0.8663, 0.0376], ["Si", 0.3846, 0.629, 0.0439], ["Si", 0.6212, 0.368, 0.0389], ["Si", 0.8827, 0.126, 0.039], ["Si", 0.6386, 0.8784, 0.0398], ["Si", 0.891, 0.6157, 0.0402], ["Si", 0.0153, 0.2546, 0.0014], ["Si", 0.2769, 0.9732, 0.9951], ["Si", 0.0483, 0.7029, 0.9998], ["Si", 0.2557, 0.501, 0.0083], ["Si", 0.4557, 0.2906, 0.9981], ["Si", 0.7624, 0.0016, 0.9969], ["Si", 0.5352, 0.7261, 0.0041], ["Si", 0.7386, 0.5125, 0.0032], ["O", 0.7664, 0.4897, 0.9567], ["B", 0.6275, 0.342, 0.5228], ["O", 0.5871, 0.4621, 0.5968], ["O", 0.9661, 0.1963, 0.5877], ["B", 0.2234, 0.2566, 0.7299], ["B", 0.4209, 0.1175, 0.6266], ["O", 0.6811, 0.2268, 0.4474], ["O", 0.8399, 0.5607, 0.7893], ["O", 0.1556, 0.5997, 0.9867], ["Hf", 0.2432, 0.8145, 0.7173], ["O", 0.9989, 0.3661, 0.513], ["B", 0.5778, 0.1283, 0.9502], ["O", 0.0413, 0.5728, 0.5332], ["O", 0.8402, 0.9771, 0.6781], ["O", 0.8031, 0.5193, 0.6555], ["B", 0.9801, 0.4657, 0.5371], ["O", 0.5011, 0.2274, 0.9557], ["B", 0.9251, 0.8575, 0.942], ["B", 0.6698, 0.7476, 0.4804], ["B", 0.4669, 0.8258, 0.7791], ["O", 0.2149, 0.2115, 0.4463], ["B", 0.0289, 0.8239, 0.8765], ["O", 0.654, 0.4527, 0.7754], ["O", 0.3843, 0.8777, 0.9797], ["B", 0.83, 0.8372, 0.5171], ["O", 0.404, 0.8199, 0.5719], ["B", 0.2751, 0.4025, 0.7797], ["O", 0.3122, 0.1732, 0.7172], ["O", 0.1291, 0.1537, 0.908], ["O", 0.3804, 0.8251, 0.9086], ["B", 0.5831, 0.0955, 0.8786], ["B", 0.4518, 0.7179, 0.5906], ["O", 0.1432, 0.3041, 0.7034], ["O", 0.6946, 0.729, 0.441], ["O", 0.546, 0.922, 0.7856], ["O", 0.8712, 0.8754, 0.4139], ["B", 0.1119, 0.4442, 0.876], ["B", 0.5575, 0.6773, 0.826], ["O", 0.3427, 0.8063, 0.6681], ["O", 0.3445, 0.2251, 0.848], ["O", 0.0783, 0.4306, 0.9157], ["O", 0.5203, 0.5251, 0.6896], ["O", 0.6052, 0.6584, 0.4996], ["O", 0.3528, 0.399, 0.9864], ["B", 0.7179, 0.5406, 0.7959], ["Hf", 0.1687, 0.1904, 0.8523], ["O", 0.6293, 0.2113, 0.8732], ["O", 0.4882, 0.1574, 0.4758], ["O", 0.5317, 0.7383, 0.6964], ["B", 0.9696, 0.3843, 0.9286], ["O", 0.1462, 0.8228, 0.5272], ["B", 0.0499, 0.9584, 0.7366], ["O", 0.5663, 0.0555, 0.9173], ["O", 0.4456, 0.007, 0.6075], ["O", 0.0496, 0.1889, 0.6536], ["O", 0.5026, 0.319, 0.5238], ["O", 0.1064, 0.0545, 0.8207], ["O", 0.228, 0.0125, 0.9504], ["B", 0.1922, 0.6647, 0.8696], ["B", 0.1351, 0.2739, 0.6631], ["O", 0.9138, 0.1062, 0.4972], ["B", 0.2213, 0.1845, 0.486], ["O", 0.4424, 0.6082, 0.5722], ["B", 0.76, 0.4262, 0.9215], ["B", 0.5893, 0.6273, 0.699], ["O", 0.3132, 0.2256, 0.5103], ["B", 0.9981, 0.134, 0.6208], ["O", 0.6627, 0.1011, 0.9788], ["O", 0.0105, 0.5611, 0.4476], ["O", 0.8432, 0.9311, 0.9624], ["O", 0.3693, 0.2118, 0.6062], ["O", 0.9481, 0.8809, 0.9024], ["O", 0.1158, 0.9376, 0.7034], ["O", 0.0411, 0.0179, 0.4465], ["Hf", 0.0644, 0.6862, 0.4878], ["O", 0.1291, 0.1161, 0.5027], ["O", 0.2538, 0.5056, 0.7581], ["B", 0.4682, 0.4957, 0.5904], ["B", 0.3761, 0.9349, 0.5845], ["B", 0.1471, 0.5665, 0.7493], ["O", 0.7597, 0.2633, 0.7621], ["B", 0.7137, 0.1447, 0.7621], ["O", 0.6621, 0.4562, 0.5089], ["O", 0.3603, 0.8453, 0.7598], ["O", 0.3837, 0.881, 0.421], ["O", 0.9742, 0.0105, 0.6222], ["B", 0.4012, 0.7546, 0.8747], ["O", 0.6389, 0.1171, 0.7934], ["O", 0.0932, 0.3516, 0.8495], ["O", 0.2233, 0.2898, 0.7698], ["O", 0.888, 0.4438, 0.5661], ["O", 0.6388, 0.6208, 0.0058], ["O", 0.5402, 0.5093, 0.4517], ["O", 0.945, 0.0261, 0.7395], ["B", 0.318, 0.3247, 0.6155], ["B", 0.4011, 0.2092, 0.6911], ["O", 0.6601, 0.606, 0.8255], ["O", 0.5056, 0.7261, 0.6275], ["O", 0.2601, 0.9768, 0.5699], ["O", 0.7116, 0.8447, 0.5027], ["Hf", 0.8922, 0.2405, 0.5371], ["O", 0.7725, 0.6908, 0.5815], ["O", 0.0926, 0.9001, 0.7711], ["O", 0.2057, 0.734, 0.4509], ["B", 0.2011, 0.899, 0.5476], ["O", 0.3752, 0.3728, 0.4192], ["B", 0.8017, 0.551, 0.695], ["O", 0.1088, 0.1583, 0.98], ["O", 0.4507, 0.1229, 0.6661], ["O", 0.1526, 0.6621, 0.7236], ["B", 0.8922, 0.9421, 0.6429], ["O", 0.496, 0.3797, 0.8595], ["O", 0.3667, 0.4303, 0.6012], ["O", 0.8545, 0.8761, 0.5558], ["O", 0.3609, 0.41, 0.8087], ["O", 0.7361, 0.0646, 0.7318], ["O", 0.8945, 0.5156, 0.7198], ["O", 0.2099, 0.3311, 0.6362], ["O", 0.298, 0.716, 0.8549], ["O", 0.8642, 0.3745, 0.4231], ["O", 0.043, 0.536, 0.77], ["O", 0.7088, 0.622, 0.7106], ["B", 0.4007, 0.3332, 0.8382], ["B", 0.6835, 0.3567, 0.7511], ["B", 0.1528, 0.1109, 0.9448], ["B", 0.457, 0.7599, 0.6639], ["O", 0.5599, 0.0125, 0.8493], ["O", 0.9182, 0.7866, 0.4937], ["B", 0.8268, 0.8027, 0.5878], ["O", 0.8679, 0.389, 0.9044], ["O", 0.5178, 0.7369, 0.9553], ["O", 0.5006, 0.7099, 0.791], ["B", 0.5274, 0.4032, 0.6977], ["B", 0.0245, 0.0794, 0.4816], ["Hf", 0.7578, 0.5243, 0.5994], ["B", 0.5988, 0.5398, 0.4861], ["B", 0.8433, 0.0251, 0.7153], ["O", 0.9552, 0.3376, 0.9664], ["O", 0.8506, 0.8345, 0.6266], ["B", 0.9225, 0.5385, 0.7593], ["O", 0.7118, 0.2639, 0.5374], ["O", 0.6259, 0.3453, 0.7148], ["O", 0.5898, 0.0359, 0.4304], ["B", 0.5925, 0.3299, 0.8789], ["O", 0.102, 0.7299, 0.8889], ["O", 0.0317, 0.8554, 0.837], ["O", 0.65, 0.4077, 0.9047], ["B", 0.5885, 0.142, 0.4521], ["B", 0.4269, 0.8169, 0.9457], ["O", 0.1802, 0.542, 0.8644], ["B", 0.0754, 0.9385, 0.8103], ["O", 0.9841, 0.7627, 0.9605], ["B", 0.581, 0.0164, 0.8088], ["B", 0.4361, 0.2361, 0.5031], ["O", 0.5156, 0.7232, 0.8622], ["O", 0.4283, 0.3324, 0.6876]]}, "structure_after_r2scan": {"lattice_angstrom": [[10.88, 0.0, 0.0], [0.0, 10.88, 0.0], [0.0, 0.0, 33.474]], "sites_fractional": [["Si", 0.975, 0.976, 0.4031], ["Si", 0.2673, 0.2724, 0.4064], ["Si", 0.9643, 0.4891, 0.4103], ["Si", 0.2734, 0.7818, 0.4089], ["Si", 0.4854, 0.9765, 0.3996], ["Si", 0.7634, 0.278, 0.4071], ["Si", 0.4767, 0.4753, 0.4083], ["Si", 0.7643, 0.7765, 0.3997], ["Si", 0.1172, 0.382, 0.3704], ["Si", 0.3712, 0.1273, 0.3659], ["Si", 0.1275, 0.8759, 0.3657], ["Si", 0.373, 0.6276, 0.3702], ["Si", 0.6218, 0.3788, 0.3659], ["Si", 0.8711, 0.1307, 0.368], ["Si", 0.6212, 0.8727, 0.3591], ["Si", 0.8699, 0.6232, 0.365], ["Si", 0.0013, 0.2516, 0.3268], ["Si", 0.2484, 0.0019, 0.3246], ["Si", 0.0016, 0.7478, 0.3254], ["Si", 0.2473, 0.5021, 0.3276], ["Si", 0.5002, 0.249, 0.3252], ["Si", 0.7511, 0.0053, 0.3242], ["Si", 0.4951, 0.7412, 0.324], ["Si", 0.7467, 0.5005, 0.3242], ["Si", 0.125, 0.125, 0.2844], ["Si", 0.375, 0.375, 0.2844], ["Si", 0.125, 0.625, 0.2844], ["Si", 0.375, 0.875, 0.2844], ["Si", 0.625, 0.125, 0.2844], ["Si", 0.875, 0.375, 0.2844], ["Si", 0.625, 0.625, 0.2844], ["Si", 0.875, 0.875, 0.2844], ["Si", 0.0, 0.0, 0.2438], ["Si", 0.25, 0.25, 0.2438], ["Si", 0.0, 0.5, 0.2438], ["Si", 0.25, 0.75, 0.2438], ["Si", 0.5, 0.0, 0.2438], ["Si", 0.75, 0.25, 0.2438], ["Si", 0.5, 0.5, 0.2438], ["Si", 0.75, 0.75, 0.2438], ["Si", 0.125, 0.375, 0.2031], ["Si", 0.375, 0.125, 0.2031], ["Si", 0.125, 0.875, 0.2031], ["Si", 0.375, 0.625, 0.2031], ["Si", 0.625, 0.375, 0.2031], ["Si", 0.875, 0.125, 0.2031], ["Si", 0.625, 0.875, 0.2031], ["Si", 0.875, 0.625, 0.2031], ["Si", 0.0, 0.25, 0.1625], ["Si", 0.25, 0.0, 0.1625], ["Si", 0.0, 0.75, 0.1625], ["Si", 0.25, 0.5, 0.1625], ["Si", 0.5, 0.25, 0.1625], ["Si", 0.75, 0.0, 0.1625], ["Si", 0.5, 0.75, 0.1625], ["Si", 0.75, 0.5, 0.1625], ["Si", 0.125, 0.125, 0.1219], ["Si", 0.375, 0.375, 0.1219], ["Si", 0.125, 0.625, 0.1219], ["Si", 0.375, 0.875, 0.1219], ["Si", 0.625, 0.125, 0.1219], ["Si", 0.875, 0.375, 0.1219], ["Si", 0.625, 0.625, 0.1219], ["Si", 0.875, 0.875, 0.1219], ["Si", 0.002, 0.9983, 0.0787], ["Si", 0.252, 0.2441, 0.0825], ["Si", 0.0005, 0.4982, 0.0836], ["Si", 0.2517, 0.7518, 0.0817], ["Si", 0.5005, 0.0033, 0.0791], ["Si", 0.747, 0.248, 0.08], ["Si", 0.5026, 0.4976, 0.0823], ["Si", 0.7577, 0.747, 0.0798], ["Si", 0.128, 0.375, 0.0461], ["Si", 0.3678, 0.1264, 0.0372], ["Si", 0.1293, 0.8667, 0.0374], ["Si", 0.3831, 0.6298, 0.0435], ["Si", 0.6144, 0.3679, 0.0391], ["Si", 0.8767, 0.1296, 0.0384], ["Si", 0.6332, 0.8787, 0.0402], ["Si", 0.8863, 0.6131, 0.039], ["Si", 0.0107, 0.2609, 0.0021], ["Si", 0.2668, 0.9778, 0.996], ["Si", 0.0451, 0.7005, 0.9995], ["Si", 0.2536, 0.5009, 0.0085], ["Si", 0.4504, 0.2896, 0.998], ["Si", 0.7555, 0.0011, 0.9979], ["Si", 0.5342, 0.7255, 0.0039], ["Si", 0.7312, 0.5086, 0.0027], ["O", 0.7479, 0.4714, 0.9564], ["B", 0.6253, 0.3617, 0.5212], ["O", 0.5753, 0.4608, 0.5907], ["O", 0.9559, 0.2167, 0.587], ["B", 0.2355, 0.2548, 0.7249], ["B", 0.4172, 0.085, 0.6176], ["O", 0.6843, 0.2281, 0.4468], ["O", 0.8112, 0.6083, 0.7755], ["O", 0.1536, 0.5986, 0.9862], ["Hf", 0.2121, 0.8341, 0.713], ["O", 0.0333, 0.3751, 0.5155], ["B", 0.5687, 0.1244, 0.9484], ["O", 0.0631, 0.5895, 0.5311], ["O", 0.7869, 0.0093, 0.6781], ["O", 0.7866, 0.5217, 0.6434], ["B", 0.002, 0.4824, 0.5342], ["O", 0.4953, 0.225, 0.9554], ["B", 0.9182, 0.853, 0.9437], ["B", 0.657, 0.7587, 0.4769], ["B", 0.4346, 0.8818, 0.7747], ["O", 0.2097, 0.2097, 0.4473], ["B", 0.0094, 0.8381, 0.8758], ["O", 0.612, 0.5178, 0.77], ["O", 0.377, 0.8854, 0.9809], ["B", 0.8116, 0.843, 0.5164], ["O", 0.3751, 0.7998, 0.5601], ["B", 0.2576, 0.4079, 0.7783], ["O", 0.3206, 0.1662, 0.7146], ["O", 0.1185, 0.1583, 0.9084], ["O", 0.3596, 0.8244, 0.911], ["B", 0.5748, 0.0968, 0.8769], ["B", 0.4136, 0.6998, 0.5817], ["O", 0.1603, 0.3023, 0.6966], ["O", 0.6923, 0.7275, 0.4393], ["O", 0.5109, 0.9831, 0.7768], ["O", 0.8706, 0.8733, 0.414], ["B", 0.0837, 0.4526, 0.8706], ["B", 0.5366, 0.7314, 0.8237], ["O", 0.2988, 0.81, 0.6621], ["O", 0.3302, 0.2351, 0.8493], ["O", 0.0675, 0.435, 0.9115], ["O", 0.4955, 0.5008, 0.6807], ["O", 0.5798, 0.6779, 0.4957], ["O", 0.3482, 0.3986, 0.9856], ["B", 0.6911, 0.6024, 0.7864], ["Hf", 0.1551, 0.1951, 0.8531], ["O", 0.6244, 0.2118, 0.8735], ["O", 0.4934, 0.1569, 0.4757], ["O", 0.4746, 0.7141, 0.6898], ["B", 0.964, 0.3862, 0.9279], ["O", 0.1343, 0.8625, 0.5155], ["B", 0.0068, 0.9659, 0.7358], ["O", 0.5515, 0.0543, 0.9146], ["O", 0.436, 0.9741, 0.5989], ["O", 0.0317, 0.1964, 0.6532], ["O", 0.5036, 0.3305, 0.5193], ["O", 0.0949, 0.0587, 0.821], ["O", 0.2187, 0.0163, 0.9507], ["B", 0.1705, 0.6703, 0.8691], ["B", 0.1386, 0.2591, 0.6582], ["O", 0.9358, 0.1306, 0.4976], ["B", 0.232, 0.1767, 0.4855], ["O", 0.4188, 0.5884, 0.5638], ["B", 0.75, 0.4195, 0.9197], ["B", 0.5493, 0.6127, 0.6883], ["O", 0.3189, 0.2245, 0.5094], ["B", 0.9699, 0.1505, 0.6208], ["O", 0.6576, 0.0931, 0.9751], ["O", 0.0023, 0.5723, 0.4482], ["O", 0.8403, 0.9221, 0.9667], ["O", 0.398, 0.1912, 0.597], ["O", 0.9297, 0.8833, 0.904], ["O", 0.071, 0.9461, 0.7019], ["O", 0.0356, 0.0111, 0.4465], ["Hf", 0.0627, 0.7057, 0.4863], ["O", 0.1517, 0.0834, 0.5015], ["O", 0.2239, 0.5111, 0.7587], ["B", 0.4539, 0.4816, 0.5839], ["B", 0.3663, 0.9202, 0.57], ["B", 0.1221, 0.5751, 0.7473], ["O", 0.7064, 0.3197, 0.7734], ["B", 0.7036, 0.1951, 0.7643], ["O", 0.6525, 0.4835, 0.5116], ["O", 0.3314, 0.8874, 0.7522], ["O", 0.3842, 0.8828, 0.4205], ["O", 0.919, 0.0363, 0.622], ["B", 0.3858, 0.7502, 0.8787], ["O", 0.671, 0.1186, 0.7946], ["O", 0.0772, 0.354, 0.8455], ["O", 0.2313, 0.2912, 0.7642], ["O", 0.8919, 0.4673, 0.5573], ["O", 0.6435, 0.6268, 0.001], ["O", 0.5363, 0.5078, 0.4519], ["O", 0.901, 0.0319, 0.7393], ["B", 0.3303, 0.2931, 0.6081], ["B", 0.3973, 0.1802, 0.6827], ["O", 0.6483, 0.6802, 0.8151], ["O", 0.4485, 0.7072, 0.6209], ["O", 0.2833, 0.9939, 0.5501], ["O", 0.6983, 0.8576, 0.4983], ["Hf", 0.8988, 0.2685, 0.5355], ["O", 0.7427, 0.706, 0.5806], ["O", 0.0535, 0.9128, 0.7703], ["O", 0.206, 0.7325, 0.4484], ["B", 0.1923, 0.9621, 0.525], ["O", 0.3738, 0.3704, 0.4205], ["B", 0.7751, 0.5626, 0.6816], ["O", 0.1012, 0.1631, 0.9801], ["O", 0.4186, 0.0817, 0.6585], ["O", 0.1389, 0.6773, 0.7247], ["B", 0.8334, 0.9713, 0.6423], ["O", 0.4991, 0.3763, 0.8497], ["O", 0.359, 0.4078, 0.596], ["O", 0.825, 0.8898, 0.5549], ["O", 0.333, 0.4201, 0.8103], ["O", 0.7323, 0.1564, 0.7266], ["O", 0.8687, 0.5437, 0.7081], ["O", 0.2208, 0.2732, 0.6281], ["O", 0.2942, 0.6789, 0.8631], ["O", 0.8643, 0.3792, 0.4241], ["O", 0.009, 0.5412, 0.7608], ["O", 0.672, 0.6251, 0.694], ["B", 0.3874, 0.3396, 0.8363], ["B", 0.622, 0.3993, 0.7585], ["B", 0.1442, 0.1149, 0.9452], ["B", 0.405, 0.7473, 0.6569], ["O", 0.5534, 0.0214, 0.845], ["O", 0.9018, 0.7822, 0.4974], ["B", 0.7857, 0.8236, 0.587], ["O", 0.86, 0.3804, 0.9045], ["O", 0.5043, 0.7398, 0.9557], ["O", 0.4636, 0.7752, 0.7937], ["B", 0.4947, 0.3851, 0.6953], ["B", 0.0309, 0.0748, 0.4806], ["Hf", 0.743, 0.5319, 0.5873], ["B", 0.5847, 0.5565, 0.4854], ["B", 0.8088, 0.0649, 0.7136], ["O", 0.9581, 0.349, 0.9667], ["O", 0.7861, 0.8664, 0.6256], ["B", 0.8928, 0.5652, 0.7478], ["O", 0.7157, 0.2888, 0.5348], ["O", 0.5403, 0.3504, 0.7314], ["O", 0.5914, 0.0371, 0.4292], ["B", 0.5899, 0.3317, 0.8736], ["O", 0.1041, 0.763, 0.8857], ["O", 0.9947, 0.8704, 0.8365], ["O", 0.6461, 0.4154, 0.8974], ["B", 0.5927, 0.1424, 0.4512], ["B", 0.4127, 0.8203, 0.9474], ["O", 0.1151, 0.5645, 0.8565], ["B", 0.0462, 0.949, 0.8099], ["O", 0.9837, 0.7564, 0.9586], ["B", 0.5788, 0.0404, 0.8052], ["B", 0.4415, 0.2389, 0.5014], ["O", 0.5004, 0.7438, 0.8626], ["O", 0.4436, 0.2937, 0.6725]]}, "definitions": "The barrier for holes is the channel's valence edge less the insulator's, and that for electrons is the insulator's conduction edge less the channel's. By our own rule, the glass's valence edge passes over one filled level for every 20 anions, which in oxides usually puts it 0.2 to 0.7 eV under the highest, and with nitrogen can put it further. Its conduction edge passes over up to as many empty levels that are spread over fewer than ten atoms.", "run_times": ["r²SCAN and HSE06 on the channel's crystal in our DFT code (8 atoms): 26 s on 16 vCPUs (Intel Xeon).", "melt, quench and vibrations of the glass with PET-MAD, 6 runs (125 atoms): 3,006 to 3,530 s each on 4 vCPUs (AMD EPYC, Intel Xeon).", "r²SCAN relaxation of the glass in our DFT code, 6 runs (125 atoms): 363 to 659 s each on 16 vCPUs (AMD EPYC).", "levels of the glass in our DFT code, once with HSE06 and twice with dielectric-dependent PBE0, 6 runs (125 atoms): 236 to 703 s each on 16 vCPUs (AMD EPYC, Intel Xeon).", "melt and quench of the insulator on the channel with PET-MAD, 10 runs (244 atoms): 592 to 1,449 s each on 16 vCPUs (AMD EPYC, Intel Xeon).", "r²SCAN relaxation of the stack in our DFT code, 10 runs (244 atoms): 160 to 281 s each on 16 vCPUs (AMD EPYC, Intel Xeon)."]}